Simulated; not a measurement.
{"formula": "Cs2CdGeS4", "space_group": "Fddd", "property": "band gap", "method": {"name": "HSE06, without phonons or spin–orbit coupling, but for the values that name the coupling", "program": "dft", "known_error": "In our tests on 150 semiconductors to which it gave 1 to 4 eV, HSE06 missed the measured gap by 0.3 eV on average, and was up to about 1 eV too narrow in ionic ones."}, "notes": ["HSE06's band edges were sought on its k-mesh, at points where the ground state's bands lie at or near their edges, and where its own levels pointed to a narrower gap. So a place that symmetry doesn't fix is usually taken from those bands, and is only rough.", "Coordinates of k are in the reciprocal axes of the conventional cell."], "structure": {"origin_choice": 2, "cell": {"a": 6.219, "b": 13.384, "c": 24.472}, "sites": [["Cs", "16g", 0.125, 0.125, 0.3019], ["Cd", "8a", 0.125, 0.125, 0.125], ["Ge", "8b", 0.125, 0.125, 0.625], ["S", "32h", 0.0885, 0.2796, 0.8235]], "relaxed_in": "r²SCAN+rVV10", "starting_structure": "a calculated one from the Alexandria database"}, "values": {"band_gap_eV": 3.64, "gap_type": "indirect", "valence_top_at": "near k = (0.58, 0, 0)", "conduction_bottom_at": "Γ", "least_direct_gap_eV": 3.78, "least_direct_gap_at": "Γ", "band_gap_with_spin_orbit_eV": 3.64}, "ground_state": {"method": "r²SCAN+rVV10", "program": "dft", "energy_above_hull_meV_per_atom": 43, "band_gap_eV": 2.94, "magnetic_order": "none"}, "notes_on_the_results": {"notes": ["Spin–orbit coupling doesn't change the gap in r²SCAN on this structure, and so is taken not to change HSE06's."]}, "run_times": {"this_property": ["HSE06 single point with band energies (16 atoms, 24 k-points, bands at 3 k-points): 23 s on 32 vCPUs (Intel Xeon).", "r²SCAN single point, 2 runs (16 atoms): 11 s (20 k-points) and 17 s (80 k-points) on 4 vCPUs.", "r²SCAN single point with band energies (16 atoms, 20 k-points, bands at 45 k-points): 12 s on 16 vCPUs (Intel Xeon).", "r²SCAN single point with band energies (16 atoms, 20 k-points, bands at 11 k-points): 11 s on 4 vCPUs (AMD EPYC).", "r²SCAN+SOC single point with band energies (16 atoms, 20 k-points, with a search for the band edges over many further k-points): 20 s on 16 vCPUs (Intel Xeon).", "Together these used 23 vCPU-minutes.", "Of these, the runs added for a study of the band edges with spin–orbit coupling (methods run: r²SCAN, r²SCAN+SOC) used 11 vCPU-minutes.", "A calculation may also rest on runs that weren't added for it."]}}